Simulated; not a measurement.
{"formula": "K2Li2PdO4", "space_group": "C2/m", "property": "electric field gradients and quadrupole couplings", "method": {"name": "r²SCAN", "program": "dft", "known_error": "In our tests on 74 crystals, 83 quadrupole couplings of various elements lay typically 10% from the measured ones, and within 25% four times in five, though small ones can be far off."}, "notes": ["The gradients are for atoms at rest. Vzz is the tensor's principal value of largest size. A coupling is the size of eQVzz/h, for the isotope's tabulated quadrupole moment Q (Stone, IAEA, INDC(NDS)-0833, 2021). A site's number counts its element's sites in the structure's order.", "The remaining notes are on the crystal's structure and ground state.", "In our tests on compounds of Rh, Ir, Pd, Pt or Au with oxygen or a halogen, the gap in r²SCAN was typically 30 to 50% narrower than HSE06's, which may itself be too wide."], "values": {"sites": {"K": {"Vzz_1e21_V_per_m2": -3.14, "asymmetry": 0.08, "isotope": "39K", "quadrupole_coupling_size_MHz": 4.58, "highest_NQR_line_MHz": 2.29}, "Li": {"Vzz_1e21_V_per_m2": -0.21, "asymmetry": 0.1, "Vzz_axis": "along b", "isotope": "7Li", "quadrupole_coupling_size_MHz": 0.201, "highest_NQR_line_MHz": 0.101}, "Pd": {"Vzz_1e21_V_per_m2": null}, "O1": {"Vzz_1e21_V_per_m2": 14.3, "asymmetry": 0.18, "isotope": "17O", "quadrupole_coupling_size_MHz": 8.87, "highest_NQR_line_MHz": 2.64}, "O2": {"Vzz_1e21_V_per_m2": -14.4, "asymmetry": 0.44, "isotope": "17O", "quadrupole_coupling_size_MHz": 8.89, "highest_NQR_line_MHz": 2.57}}}, "structure": {"cell": {"a": 11.755, "b": 3.228, "c": 5.978, "beta": 108.87}, "sites": [["K", "4i", 0.1372, 0, 0.5521], ["Li", "4i", 0.3213, 0, 1.0014], ["Pd", "2a", 0, 0, 0], ["O", "4i", 0.1858, 0, 0.1469], ["O", "4i", 0.4842, 0, 0.205]], "relaxed_in": "r²SCAN", "starting_structure": "a calculated one from the Alexandria database"}, "ground_state": {"method": "r²SCAN", "program": "dft", "energy_above_hull_meV_per_atom": 0, "magnetic_order": "none"}, "notes_on_the_results": {"notes": ["In 10²¹ V/m², Vzz comes out as −9.98 (asymmetry 0.02) at Pd. That isn't given as a value, since it's what is left of large parts that cancel, on which our codes have disagreed."]}, "run_times": {"this_property": ["r²SCAN single point with electric field gradients (9 atoms, 432 k-points): 18 s on 4 vCPUs (Intel Xeon)."]}}